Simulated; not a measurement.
{"material": "amorphous SiO₂/largely crystalline HfO₂ with an oxide layer of 75% B and 25% Ti", "family": "dipole layers between amorphous silica and largely crystalline hafnia", "design": {"dopant": "B", "codopant": "Ti", "share": 25}, "added_cations_1e14_per_cm2": {"B": 5.44, "Ti": 1.81}, "method": "Learned potentials made this structure. NEP89 quenched the two films, and PET-MAD relaxed them, and then, with every mass set to 25 u, melted the middle of the stack at 5000 K, held it at 3200 K for 4.5 ps, cooled it to 1400 K in 9 ps and then to 100 K, and relaxed it. r²SCAN at 500 eV (PAW, Γ point, dipole correction) then relaxed it for up to 12 steps, towards 0.12 eV/Å. Atoms tagged 0 stayed where the potentials put them, and those tagged 2 moved as one body. The undoped stacks' and crystalline oxides' values were calculated beforehand in the DFT code, with the same PAW files. A threshold shift is the vacuum step of a blank, which is the same stack with a layer of HfO₂, less this stack's.", "check_against_measurements": "This method missed its check: for six elements, differences between mean shifts were 0.32 V off, where 0.25 was allowed and predicting no change gives 0.44. That supports a large change's direction, and not its size. The other quantities are unchecked. No measured shift was compared for B. Measured with Ti alone, in other stacks: about +0.25 V for 1 nm of its oxide (Maeng et al., Applied Physics Letters 96, 082905, 2010).", "limits": "There is no silicon channel, gate metal or fixed charge, and the layer was put at the interface by hand. The potentials have no explicit long-range electrostatics. PET-MAD's energies favour large dipoles more than r²SCAN's do, so it probably exaggerates differences between layers. The slab's free faces can set its gap. The melt's height is fixed by an assumed volume for each oxide, which the added thickness mostly repeats.", "note": "This is one small glass. Its step scatters from glass to glass by 0.6 to 1.2 V, depending on the layer, so only the mean of many is a prediction. A state's shares are as the DFT code divides it among the atoms, and another division would give other shares.", "zero_of_the_shifts": "The blank only adds HfO₂ to HfO₂, which should shift nothing, yet its vacuum step lies 0.26 ± 0.05 V from that of the stack with no layer, for an unknown cause. So the zero of these shifts is unsure by about that much, and those from the blank were mostly more negative than the measured ones. This layer's mean shift is negative from the blank and positive from the stack with no layer, so the calculation doesn't show which way it moves a threshold.", "threshold_shift_of_all_cells_V": {"mean": -0.088, "standard_error": 0.072, "cells": 128, "mean_from_the_stack_with_no_layer": 0.177}, "r2SCAN": {"vacuum_step_hafnia_less_silica_eV": -2.19, "slab_gap_eV": 3.206, "highest_filled_state_shares": {"O": 0.95, "Si": 0.03, "Hf": 0.01, "Ti": 0.0, "B": 0.01}, "lowest_empty_state_shares": {"O": 0.2, "Si": 0.0, "Hf": 0.03, "Ti": 0.77, "B": 0.01}, "threshold_shift_V": 0.914, "largest_force_left_eV_per_angstrom": 0.073, "dopants": {"B": {"effective_coordination_number": 3.12, "oxygen_bond_angstrom": 1.384, "share_of_its_oxygens_on_Si": 0.41, "share_of_its_oxygens_on_Hf": 0.65}, "Ti": {"effective_coordination_number": 4.33, "oxygen_bond_angstrom": 1.887, "share_of_its_oxygens_on_Si": 0.2, "share_of_its_oxygens_on_Hf": 0.9}}, "Si_O_Si_bridges": 42, "oxygens_on_one_Si": 12, "O_O_bonds": 0}, "structure_from_the_learned_potentials": {"cell_angstrom": [10.5, 10.5, 29.0], "elements": "O O O O O O Si O Si Si Si O O O O O Si Si Si O O O O O O Si Si Si O O O Si O O O O Si O O O O Si O O O O Si Si O O Si Si O O Si O O O O O Si Si Si Si O O O Si O O O Si O O Hf O O Hf Hf Hf O O O Hf O O O O Hf O O O Hf O O Hf O O O O Hf O Hf O O Hf O O O O O O Hf Hf Hf O Hf Hf O O O Hf Hf O Hf O O O Hf O Hf O O O O O O O O Hf Hf O O Hf O Ti B O O O O O O O O O Ti O O O B B B B B", "tags": "010001100100101110101101100111011110100001101111011100001100000110101010222211121121122122122121222111221222211122111111122211121211212121222211111111111111111111111", "positions_angstrom": [[2.609, 7.785, 8.38], [6.75, 6.833, 12.103], [5.663, 5.964, 8.597], [4.306, 8.141, 6.432], [8.296, 1.01, 6.269], [7.507, 10.383, 12.711], [7.873, 0.361, 11.217], [8.242, 5.737, 7.592], [5.286, 4.387, 8.531], [10.026, 4.792, 12.828], [10.488, 8.053, 6.546], [6.395, 3.799, 7.522], [3.021, 3.035, 11.707], [2.153, 3.563, 5.812], [5.086, 3.723, 9.969], [1.122, 9.661, 9.706], [2.616, 6.892, 11.804], [8.825, 5.439, 6.106], [1.296, 8.115, 9.25], [3.838, 4.085, 7.869], [4.659, 1.196, 10.295], [4.091, 7.574, 11.756], [0.274, 1.742, 6.102], [7.612, 1.948, 11.01], [9.334, 6.015, 11.935], [6.728, 1.001, 6.599], [0.624, 3.317, 6.346], [4.183, 0.8, 15.19], [7.885, 6.951, 9.813], [9.436, 0.099, 10.838], [6.477, 1.127, 8.227], [5.654, 0.299, 9.357], [8.997, 3.535, 12.619], [6.801, 10.101, 10.272], [5.334, 2.895, 12.416], [6.797, 8.0, 7.616], [0.566, 3.306, 9.468], [1.538, 8.068, 6.028], [9.853, 0.628, 8.296], [2.889, 5.972, 6.357], [6.051, 10.086, 6.175], [5.328, 7.187, 12.779], [0.942, 1.764, 9.887], [4.785, 4.361, 5.452], [7.216, 1.438, 16.335], [2.982, 5.302, 11.873], [4.52, 2.654, 11.042], [0.087, 0.399, 9.712], [9.567, 6.902, 5.808], [9.54, 3.484, 9.993], [6.57, 9.805, 13.906], [7.872, 6.125, 11.202], [9.976, 4.324, 5.776], [4.895, 9.647, 8.497], [7.15, 6.618, 8.409], [6.222, 2.207, 5.615], [4.863, 5.931, 13.687], [1.573, 7.277, 10.624], [7.487, 4.775, 5.343], [0.604, 3.731, 7.9], [3.409, 4.463, 6.335], [5.507, 8.925, 7.178], [6.265, 3.812, 5.901], [8.385, 3.347, 11.12], [5.509, 0.458, 14.364], [0.049, 7.833, 8.198], [1.637, 4.283, 10.14], [2.859, 7.511, 6.797], [7.404, 4.607, 10.858], [9.984, 9.557, 6.197], [5.614, 8.547, 13.593], [9.77, 0.587, 6.69], [8.87, 3.585, 21.643], [1.877, 8.836, 21.65], [7.12, 10.25, 22.128], [3.62, 1.19, 23.657], [0.614, 2.625, 18.767], [4.151, 4.074, 13.521], [0.485, 1.192, 17.454], [5.372, 2.337, 23.231], [7.678, 3.815, 17.44], [9.544, 4.934, 16.635], [3.626, 8.881, 23.608], [1.87, 3.976, 19.486], [5.526, 9.874, 18.105], [1.873, 6.114, 21.84], [7.123, 6.441, 23.652], [0.212, 7.597, 19.498], [7.122, 5.0, 22.127], [1.873, 3.586, 21.646], [7.14, 4.438, 19.98], [5.375, 3.583, 21.644], [3.621, 10.249, 22.132], [7.325, 7.426, 19.655], [8.872, 8.834, 21.646], [8.905, 3.588, 19.456], [0.123, 6.441, 23.655], [5.37, 0.863, 21.843], [7.122, 1.191, 23.653], [1.508, 2.173, 16.088], [1.619, 9.0, 19.498], [2.531, 7.985, 17.899], [8.871, 2.338, 23.228], [3.623, 3.632, 23.602], [4.894, 4.395, 17.553], [1.874, 7.585, 23.232], [1.872, 0.864, 21.842], [0.121, 1.192, 23.655], [3.624, 6.439, 23.653], [5.92, 2.006, 18.752], [7.644, 9.366, 15.017], [3.662, 4.955, 20.08], [0.122, 10.251, 22.131], [3.622, 5.0, 22.126], [8.979, 8.505, 19.604], [2.234, 0.206, 18.018], [5.219, 3.808, 19.518], [3.494, 6.178, 17.209], [9.381, 7.08, 15.801], [5.577, 3.612, 15.038], [2.084, 5.154, 17.924], [5.373, 7.586, 23.228], [1.872, 2.337, 23.23], [0.121, 8.882, 23.606], [4.075, 0.803, 18.575], [4.784, 7.002, 18.453], [0.052, 10.14, 19.968], [8.872, 0.861, 21.84], [5.633, 8.4, 19.531], [5.37, 8.835, 21.644], [9.338, 9.012, 15.924], [7.241, 10.035, 20.039], [5.373, 6.112, 21.838], [8.439, 9.309, 17.757], [7.12, 8.883, 23.603], [3.36, 9.979, 15.603], [7.122, 3.634, 23.604], [3.465, 2.52, 19.399], [0.119, 3.633, 23.602], [0.122, 5.001, 22.128], [8.873, 7.586, 23.231], [8.873, 6.113, 21.841], [10.487, 4.729, 20.011], [7.309, 0.487, 18.254], [1.845, 7.285, 13.188], [5.891, 3.072, 16.612], [8.48, 1.681, 15.875], [0.884, 8.631, 14.91], [0.97, 4.231, 12.432], [4.531, 1.576, 16.613], [2.722, 4.055, 15.05], [3.656, 9.838, 19.998], [10.078, 5.326, 14.352], [8.84, 1.715, 18.697], [2.625, 7.246, 15.512], [8.865, 2.956, 15.543], [2.075, 9.003, 16.441], [3.241, 1.903, 14.424], [9.471, 0.738, 15.98], [0.422, 9.529, 17.198], [1.769, 7.643, 14.468], [8.662, 3.913, 16.503], [2.067, 4.194, 11.475], [2.411, 2.751, 15.243], [9.692, 5.799, 15.56]]}, "structure_after_r2SCAN": {"cell_angstrom": [10.5, 10.5, 29.0], "elements": "O O O O O O Si O Si Si Si O O O O O Si Si Si O O O O O O Si Si Si O O O Si O O O O Si O O O O Si O O O O Si Si O O Si Si O O Si O O O O O Si Si Si Si O O O Si O O O Si O O Hf O O Hf Hf Hf O O O Hf O O O O Hf O O O Hf O O Hf O O O O Hf O Hf O O Hf O O O O O O Hf Hf Hf O Hf Hf O O O Hf Hf O Hf O O O Hf O Hf O O O O O O O O Hf Hf O O Hf O Ti B O O O O O O O O O Ti O O O B B B B B", "tags": "010001100100101110101101100111011110100001101111011100001100000110101010222211121121122122122121222111221222211122111111122211121211212121222211111111111111111111111", "positions_angstrom": [[2.609, 7.785, 8.38], [6.835, 6.93, 12.106], [5.663, 5.964, 8.597], [4.306, 8.141, 6.432], [8.296, 1.01, 6.269], [7.613, 10.409, 12.701], [7.926, 0.398, 11.199], [8.242, 5.737, 7.592], [5.286, 4.387, 8.531], [10.102, 4.866, 12.809], [10.488, 8.053, 6.546], [6.395, 3.799, 7.522], [3.084, 3.089, 11.709], [2.153, 3.563, 5.812], [5.127, 3.721, 9.966], [1.152, 9.682, 9.675], [2.699, 6.957, 11.779], [8.825, 5.439, 6.106], [1.302, 8.13, 9.241], [3.838, 4.085, 7.869], [4.684, 1.195, 10.313], [4.173, 7.65, 11.737], [0.274, 1.742, 6.102], [7.68, 1.989, 11.029], [9.394, 6.072, 11.911], [6.728, 1.001, 6.599], [0.624, 3.317, 6.346], [4.325, 0.93, 15.152], [7.906, 6.966, 9.797], [9.481, 0.116, 10.826], [6.477, 1.127, 8.227], [5.666, 0.296, 9.357], [9.076, 3.6, 12.634], [6.832, 10.137, 10.28], [5.402, 2.926, 12.4], [6.797, 8.0, 7.616], [0.604, 3.333, 9.469], [1.538, 8.068, 6.028], [9.853, 0.628, 8.296], [2.889, 5.972, 6.357], [6.051, 10.086, 6.175], [5.411, 7.285, 12.769], [0.967, 1.785, 9.875], [4.785, 4.361, 5.452], [7.37, 1.588, 16.301], [3.068, 5.363, 11.844], [4.567, 2.662, 11.042], [0.117, 0.419, 9.692], [9.567, 6.902, 5.808], [9.593, 3.542, 10.023], [6.675, 9.88, 13.904], [7.922, 6.172, 11.199], [9.976, 4.324, 5.776], [4.895, 9.647, 8.497], [7.15, 6.618, 8.409], [6.222, 2.207, 5.615], [4.952, 6.026, 13.673], [1.617, 7.32, 10.629], [7.487, 4.775, 5.343], [0.604, 3.731, 7.9], [3.409, 4.463, 6.335], [5.507, 8.925, 7.178], [6.265, 3.812, 5.901], [8.44, 3.395, 11.145], [5.651, 0.572, 14.342], [0.049, 7.833, 8.198], [1.692, 4.305, 10.127], [2.859, 7.511, 6.797], [7.44, 4.648, 10.906], [9.984, 9.557, 6.197], [5.692, 8.635, 13.608], [9.77, 0.587, 6.69], [9.005, 3.693, 21.606], [2.012, 8.944, 21.613], [7.255, 10.358, 22.092], [3.755, 1.298, 23.621], [0.719, 2.802, 18.652], [4.245, 4.166, 13.46], [0.63, 1.323, 17.389], [5.507, 2.445, 23.194], [7.813, 3.957, 17.395], [9.686, 5.092, 16.63], [3.76, 8.99, 23.572], [2.007, 4.098, 19.435], [5.67, 10.0, 18.061], [2.008, 6.222, 21.804], [7.258, 6.549, 23.616], [0.343, 7.735, 19.452], [7.257, 5.108, 22.09], [2.007, 3.695, 21.609], [7.276, 4.561, 19.948], [5.51, 3.691, 21.608], [3.756, 10.357, 22.095], [7.449, 7.558, 19.6], [9.007, 8.942, 21.61], [9.047, 3.724, 19.416], [0.258, 6.549, 23.618], [5.505, 0.971, 21.806], [7.257, 1.3, 23.616], [1.646, 2.275, 16.016], [1.748, 9.125, 19.453], [2.664, 8.121, 17.851], [9.006, 2.446, 23.192], [3.758, 3.74, 23.566], [5.042, 4.53, 17.508], [2.009, 7.694, 23.196], [2.007, 0.972, 21.805], [0.256, 1.3, 23.619], [3.759, 6.547, 23.617], [6.045, 2.128, 18.707], [7.737, 9.472, 15.04], [3.798, 5.069, 20.047], [0.257, 10.359, 22.094], [3.757, 5.108, 22.09], [9.102, 8.63, 19.562], [2.36, 0.344, 17.973], [5.356, 3.937, 19.469], [3.643, 6.309, 17.155], [9.515, 7.217, 15.752], [5.719, 3.724, 14.984], [2.25, 5.28, 17.879], [5.508, 7.694, 23.192], [2.007, 2.445, 23.194], [0.256, 8.99, 23.57], [4.215, 0.932, 18.521], [4.894, 7.13, 18.442], [0.193, 10.268, 19.93], [9.007, 0.969, 21.804], [5.758, 8.53, 19.488], [5.505, 8.943, 21.607], [9.471, 9.141, 15.874], [7.384, 10.162, 19.998], [5.508, 6.22, 21.802], [8.59, 9.446, 17.72], [7.254, 8.991, 23.566], [3.503, 10.113, 15.574], [7.257, 3.742, 23.568], [3.59, 2.644, 19.346], [0.254, 3.742, 23.565], [0.257, 5.11, 22.091], [9.008, 7.694, 23.195], [9.008, 6.221, 21.804], [10.637, 4.849, 19.99], [7.45, 0.611, 18.21], [1.949, 7.356, 13.17], [6.041, 3.208, 16.56], [8.632, 1.822, 15.842], [1.022, 8.762, 14.867], [1.05, 4.314, 12.425], [4.666, 1.713, 16.568], [2.848, 4.168, 15.006], [3.796, 9.966, 19.953], [10.167, 5.427, 14.324], [8.946, 1.846, 18.72], [2.746, 7.363, 15.477], [9.047, 3.094, 15.534], [2.206, 9.142, 16.403], [3.387, 2.019, 14.373], [9.613, 0.862, 15.938], [0.556, 9.653, 17.161], [1.893, 7.756, 14.436], [8.818, 4.057, 16.48], [2.134, 4.241, 11.459], [2.545, 2.861, 15.184], [9.82, 5.93, 15.527]]}, "run_times": ["melt and quench of 2 cells with the learned potential PET-MAD, 64 runs (165 atoms): 2,406 to 5,073 s each on 4 vCPUs (AMD EPYC, Intel Xeon).", "r²SCAN relaxation, 128 runs (165 atoms): 118 to 1,093 s each on 16 vCPUs (AMD EPYC, Intel Xeon).", "HSE06 single point, 4 runs (165 atoms): 463 to 652 s each on 16 vCPUs (AMD EPYC, Intel Xeon)."]}